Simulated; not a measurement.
{"formula": "C4H4Li2O6", "space_group": "C222_1", "property": "Bader charges", "method": {"name": "r²SCAN+rVV10, with Bader's analysis of the density", "program": "our DFT code", "known_error": "In our tests on over 100 crystals, our DFT code's and VASP's mean charges of an element differed by 0.01 e in the median, and by about 0.3 e at most, in perchlorates, where our DFT code's match a calculation with all the electrons."}, "notes": ["Sites are numbered by element in the order of the structure's list, and are given only where an element's atoms differ by 0.05 e or more.", "A Bader charge is not an oxidation state: in a salt it's usually smaller, and in an alloy it also counts how the atoms share the space.", "Our own script averages the atoms' charges, and gives any maximum of the density on a bond between two like atoms of a non-metal or metalloid to those atoms.", "The remaining notes are on the crystal's structure and ground state.", "Another structure of this formula may hold other molecules, as an isomer does, and then isn't a form of the same compound.", "The gap in r²SCAN+rVV10 is typically 20 to 30% too narrow, by our tests."], "caution": "The crystal's structure or ground state is in some doubt; see the notes after the results.", "values": {"mean_charges_e": {"Li": 0.9, "H": 0.36, "C": 1.13, "O": -1.3}, "charges_of_unlike_sites_e": {"H1": 0.08, "H2": 0.65, "C1": 0.52, "C2": 1.75, "O1": -1.32, "O2": -1.34, "O3": -1.24}, "mean_basin_volumes_Å3": {"Li": 3.1, "H": 4.2, "C": 5.5, "O": 17.1}}, "structure": {"cell": {"a": 5.544, "b": 9.076, "c": 11.794}, "sites": [["Li", "8c", 0.0937, 0.2062, 0.0679], ["H", "8c", 0.0799, 0.4174, 0.8399], ["H", "8c", 0.1355, 0.077, 0.6475], ["C", "8c", 0.027, 0.4709, 0.1852], ["C", "8c", 0.2056, 0.4296, 0.3763], ["O", "8c", 0.119, 0.0163, 0.1345], ["O", "8c", 0.2097, 0.3113, 0.4321], ["O", "8c", 0.21, 0.369, 0.1556]], "relaxed_in": "r²SCAN+rVV10", "starting_structure": "a measured one from the Crystallography Open Database"}, "ground_state": {"method": "r²SCAN+rVV10", "program": "our DFT code", "energy_above_hull_meV_per_atom": 134, "magnetic_order": "none"}, "notes_on_the_results": {"notes": ["The remaining notes are on the crystal's structure and ground state.", "Another structure of this formula, a measured one (COD 4508049) in space group P2_1/c, lies 10 meV per atom below the crystal."]}, "run_times": {"this_property": ["Our DFT code, r²SCAN+rVV10 single point with Bader charges (32 atoms, 120 k-points): 19 s on 16 vCPUs (AMD EPYC)."]}}